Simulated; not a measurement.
{"fragment": "Mo((CH3)3CN)", "formula": "MoC4H9N", "face": "Mo(110)", "about": "Part of a network of reactions for the thermal atomic layer deposition of Mo on itself. The slab was cut from the crystal at rev-vdW-DF2's lattice (a = 3.149 Å), and is 6.7 Å thick, with its lowest 50% of atoms held. In rev-vdW-DF2's tests of this slab with Cl, CO and an adatom, a finer k-mesh than the energies' moved an energy of adsorption by up to 0.03 eV (1.5%), a wider cell (where the site was the same) by 0.02 eV (0.8%), and more held layers by 0.02 eV (0.9%), where the percentages are of those energies' mean size. ", "method": "Plane-wave PAW DFT. rev-vdW-DF2 made the structures and vibrations, from starts that learned potentials proposed, and r²SCAN+rVV10, optB88-vdW and RPBE are single points on those structures. optB88-vdW is close kin to rev-vdW-DF2, so their agreement shows little, and RPBE has no dispersion, so it binds large fragments too weakly. A star marks what is adsorbed. Each fragment is alone in its cell on a clean face, where a film that grows is crowded and rough. Energies are electronic, with no zero-point energy unless they say so. The slab is Mo64, with its lowest 32 atoms held, in a cell of 1.12 nm² by 25 Å, with a dipole correction. Its k-mesh is 2×2 shifted for structures and 3×3 for energies, which are extrapolated from a Gaussian smearing of 0.2 eV. Each energy had a search for lower electronic states. rev-vdW-DF2's also tested for a magnet, and the other methods have spin only where it found one. Free molecules and solids were relaxed in rev-vdW-DF2 too, in cells and meshes of their own, and each method has one cutoff for them and the slab. Atoms count as bonded within 1.22 times the sum of their covalent radii plus 0.1 Å, and hollows of different stacking aren't told apart. Wavenumbers are with the slab held still, so by the reduced mass the stretch of a bond to one of its atoms is too low, by up to about half where that atom is much the lighter.", "search": "The learned potential PET-MAD relaxed 64 starts, which were made by docking it at random sites. It then tried 32 changes to the lowest. Another learned potential relaxed 96 more starts. DFT relaxed 6 of the proposed structures.", "known_errors": ["Against 9 binding energies of H, O and small molecules on Ru, Rh and Ir, derived from measurements, the mean absolute error was 0.33 eV (29% of the mean size) in rev-vdW-DF2, 0.49 (43%) in r²SCAN+rVV10, 0.33 (29%) in optB88-vdW and 0.29 (25%) in RPBE. In rev-vdW-DF2, all of them were too strong. RPBE's error is mostly that of NH₃ and two alkanes, which it binds too weakly or not at all. In rev-vdW-DF2, 7 differences between them of over 0.2 eV (0.61 on average) were 25% off, and 100% had the right sign. So rev-vdW-DF2 missed our pass mark (0.2 eV and 25%, with differences under 50% off and 85% right in sign). Trends between faces are barely tested. No measured case had a halogen, a precursor or a large ligand, or was on Mo or a compound.", "In all 26 whole reactions that were checked against tabulated enthalpies (of metal halides, carbonyls and RuO₄), all four methods put the way from the gaseous precursor to the film too far uphill, by a mean 1.6 to 1.9 eV a molecule (47% to 57% of the mean size). Their spread doesn't show this error, and how it's shared among the steps is unknown.", "A random 75 early fragments were searched again, about three times as hard and from another seed. In rev-vdW-DF2 that found a state over 0.1 eV lower (3% of a mean formation energy) in 6 of them, by at most 0.8 eV. The larger ones among them had had about 50 to 65 starts on PET-MAD, where later ones have 112."], "first_starts_that_became_something_else_on_PET-MAD": {"Mo* + (CH3)3CN*": 5}, "formation_energy_eV": {"reaction": "Mo(solid) + 4 CH4(g) + NH3(g) → Mo((CH3)3CN)* + 5 H2(g)", "rev-vdW-DF2": 1.9, "r²SCAN+rVV10": 2.15, "optB88-vdW": 1.74, "RPBE": 3.74, "range": "2.00 eV, 84% of their mean size (0.41 eV without RPBE)", "signs": "agree"}, "in_rev-vdW-DF2": {"bonded": "Mo to 4 Mo; N to 3 Mo", "bonds_to_the_slab_Å": {"Mo1–Mo(s)": [2.38, 2.39, 2.79, 2.83], "N15–Mo(s)": [2.09, 2.11, 2.13]}, "own_bonds_Å": {"C2–C6": 1.53, "C6–C7": 1.53, "C6–C11": 1.54, "C6–N15": 1.49}, "bader_charge_e": -0.95, "bader_charges_e": {"Mo1": 0.0, "C2": 0.01, "C6": 0.35, "C7": 0.01, "C11": -0.03, "N15": -1.21}, "work_function_eV": {"clean": 4.84, "with_it": 3.93}, "d_band_centre_of_the_bonded_atoms_when_clean_eV": -0.21, "largest_move_of_a_slab_atom_Å": 0.2, "wavenumbers_cm-1": "54 76 85 107 137 211 218 231 245 262 302 328 369 398 486 508 538 762 880 897 902 939 988 1013 1140 1187 1206 1286 1338 1360 1403 1414 1425 1429 1435 1462 2784 2854 2907 2912 2977 2978 2988 2992 2999", "poses_and_their_eV_above_it_on_the_structures_mesh": [["Mo to 4 Mo; N to 3 Mo", 0.0], ["Mo to 4 Mo; N to 3 Mo", 0.47]], "structure_Å": "Mo1 0.00 0.00 1.81; C2 3.99 -1.85 3.40; H3 4.97 -2.11 2.98; H4 3.27 -2.63 3.09; H5 4.07 -1.86 4.50; C6 3.53 -0.47 2.91; C7 4.55 0.60 3.35; H8 5.54 0.38 2.91; H9 4.64 0.61 4.44; H10 4.23 1.60 3.01; C11 2.17 -0.14 3.54; H12 2.24 -0.03 4.63; H13 1.79 0.82 3.14; H14 1.46 -0.98 3.35; N15 3.42 -0.48 1.42; Mo(s) -0.83 -1.36 0.03; Mo(s) -1.81 1.24 0.08; Mo(s) 1.91 -1.31 0.19; Mo(s) 0.92 1.26 0.02; Mo(s) 4.69 -1.42 0.05; Mo(s) 3.67 1.17 0.10"}, "notes_on_the_results": {"doubts": ["It has a ligand that touches its Mo only by another atom than the usual N, which is 3.47 Å away.", "It is 0.47 eV higher in rev-vdW-DF2 in the lowest pose found with no bond past the usual limit."]}, "run_times": ["a search for a fragment's poses with the learned potential PET-MAD (79 atoms): 205 s on 16 vCPUs (AMD EPYC).", "relaxations with a learned potential, and not DFT (79 atoms): 23 s on one shared H100.", "rev-vdW-DF2 relaxation of a slab, 7 runs (64 to 79 atoms): 29 to 332 s each on 16 vCPUs (AMD EPYC, Intel Xeon).", "rev-vdW-DF2 single point on a slab, with a search for lower electronic states, 3 runs (64 to 79 atoms): 20 to 345 s each on 16 vCPUs (AMD EPYC).", "r²SCAN+rVV10 single point on a slab, with a search for lower electronic states, 2 runs (64 to 79 atoms): 154 to 166 s each on 16 vCPUs (AMD EPYC).", "optB88-vdW single point on a slab, with a search for lower electronic states, 2 runs (64 to 79 atoms): 41 to 63 s each on 16 vCPUs (AMD EPYC).", "RPBE single point on a slab, with a search for lower electronic states, 2 runs (64 to 79 atoms): 45 to 64 s each on 16 vCPUs (AMD EPYC, Intel Xeon).", "rev-vdW-DF2 force constants of an adsorbate by finite differences in the DFT code, 3 runs (79 atoms): 568 to 1,863 s each on 16 vCPUs (AMD EPYC, Intel Xeon)."]}